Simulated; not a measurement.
{"formula": "Y2RuIr", "space_group": "P4/mmm", "property": "Mössbauer parameters", "of": {"nucleus": "99Ru"}, "method": {"name": "r²SCAN", "program": "dft", "known_error": "In our tests its isomer shifts missed 11 measured ones by 0.06 mm/s on average, of a range of 1.9."}, "notes": ["The parameters are for atoms at rest. Velocities are for the γ ray of 89.4 keV. The coupling is eQVzz, for the excited level's tabulated quadrupole moment Q of +231 mb (Stone, IAEA, INDC(NDS)-0833, 2021).", "The isomer shift is against Ru metal, from the density at the nucleus by a straight line that is fitted to the measured shifts of 11 sites. Four of those are complex ions, which we calculated in salts of our own choice. We haven't compared this nucleus's calculated couplings with measured ones.", "Spin–orbit coupling is left out, which can move the gradients at and beside Ir. In our tests it moved some heavy elements' by next to nothing, and Bi's in Bi₂Se₃ by over half."], "caution": "The crystal's structure or ground state is in some doubt; see the notes after the results.", "values": {"sites": {"Ru": {"isomer_shift_mm_per_s": -0.2, "quadrupole_coupling_mm_per_s": 0.15, "Vzz_1e21_V_per_m2": 1.89, "asymmetry": 0, "Vzz_axis": "along c"}}}, "structure": {"cell": {"a": 3.407, "c": 6.788}, "sites": [["Y", "2g", 0, 0, 0.2477], ["Ru", "1c", 0.5, 0.5, 0], ["Ir", "1d", 0.5, 0.5, 0.5]], "relaxed_in": "r²SCAN", "starting_structure": "a calculated one from the Alexandria database"}, "ground_state": {"method": "r²SCAN", "program": "dft", "energy_above_hull_meV_per_atom": 52, "magnetic_order": "none"}, "notes_on_the_results": {"notes": ["By Löwdin's projections, Ru's d orbitals hold 7.58 electrons, and dxy + dx²−y² − (dxz + dyz)/2 − dz² is +0.04, with z along the axis of Vzz. These counts move charge from anions to cations, so they compare only between sites with like neighbours, and to about 0.03 electron. A positive imbalance makes Vzz more positive, but uneven p orbitals, which aren't counted, often outweigh it.", "The remaining notes are on the crystal's structure and ground state.", "Another structure of this formula, one from the Materials Project in space group Fm-3m, lies 21 meV per atom below the crystal."]}, "run_times": {"this_property": ["r²SCAN single point with electric field gradients (4 atoms, 12,672 k-points): 32 s on 16 vCPUs (Intel Xeon).", "r²SCAN single point with electric field gradients (4 atoms, 5,054 k-points): 40 s on 4 vCPUs (Intel Xeon).", "r²SCAN single point (4 atoms, 2,700 k-points): 33 s on 4 vCPUs (Intel Xeon).", "Together these used 13 vCPU-minutes."]}}